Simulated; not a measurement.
{"formula": "Sb2OSe2", "space_group": "Cmc2_1", "property": "band gap under pressure", "method": {"name": "r²SCAN, from cells of slightly less and more volume with the shape and atoms relaxed, at 0 K", "program": "dft", "known_error": "In our tests of r²SCAN on nine mostly stiff crystals without moments, the gap's dE/d ln V was on average 1.0 eV from the measured one and its dE/dP 7 meV per GPa, though a soft crystal's error per GPa can be many times that."}, "notes": ["The slopes leave out spin–orbit coupling, which can change them.", "The remaining notes are on the crystal's structure and ground state.", "With spin–orbit coupling a gap in r²SCAN is usually too narrow, so it needn't be nearer the real one than the gap without."], "caution": "Some of these results are doubtful; see the notes after them.", "values": {"gap_slope_with_pressure_meV_per_GPa": -30.4, "gap_slope_with_log_volume_eV": 1.2, "least_direct_gap_slope_with_log_volume_eV": 0.17, "hydrostatic_bulk_modulus_GPa": 39.4}, "structure": {"cell": {"a": 3.923, "b": 15.444, "c": 7.897}, "sites": [["Sb", "4a", 0, 0.0643, 0], ["Sb", "4a", 0, 0.3331, 0.1707], ["O", "4a", 0, 0.1065, 0.7554], ["Se", "4a", 0, 0.2879, 0.516], ["Se", "4a", 0, 0.4541, 0.892]], "relaxed_in": "r²SCAN", "starting_structure": "a calculated one from the Alexandria database"}, "ground_state": {"method": "r²SCAN", "program": "dft", "energy_above_hull_meV_per_atom": 125, "band_gap_eV": 0.6, "band_gap_with_spin_orbit_eV": 0.4, "magnetic_order": "none"}, "notes_on_the_results": {"notes": ["With 2% less and more volume (steps of 0.02 in ln V), and the shape and atoms relaxed, the pressure changes by +0.84 and −0.74 GPa, which is a bulk modulus of 39.4 GPa. Each 1% of volume changes a by 0.19%, b by 0.25% and c by 0.56%.", "The r²SCAN gap changes by −24 meV when squeezed and by +24 meV when stretched, so dE/d ln V is 1.20 eV and dE/dP is −30.4 meV per GPa.", "The least direct gap changes by −2 meV when squeezed and by +4 meV when stretched, so its dE/d ln V is 0.17 eV and its dE/dP is −4.2 meV per GPa.", "A small strain leads to a lower energy, so the structure may be unstable, and these results are for it with its symmetry kept.", "A slope of under 1 eV in the volume is within the method's error, so even its sign is unsure.", "The remaining notes are on the crystal's structure and ground state.", "Another structure of this formula, one built by analogy with a form of Sb₂OS₂, in space group P-1, whose strongest bonds, judged by their lengths, form layers, lies 118 meV per atom below the crystal.", "Without spin–orbit coupling, a narrow gap in r²SCAN of a compound of Sb, Te, Hg or Tl can be too wide as well as too narrow."]}, "run_times": {"this_property": ["r²SCAN relaxation in a fixed cell, 8 runs (10 atoms, 160 k-points): from 23 s (5 steps) to 59 s (8 steps) on 16 vCPUs (Intel Xeon), summing to 4.7 min.", "r²SCAN single point with band energies, 3 runs (10 atoms, 120 k-points, bands at 29 k-points): 30 to 31 s each on 4 vCPUs (Intel Xeon), summing to 92 s.", "Together these used 81 vCPU-minutes."]}}